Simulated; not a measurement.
{"material": "amorphous Si₉₅Ti₅ oxide", "family": "silicate glasses and oxynitrides", "design": {"base": "Si", "second": "Ti", "second_percent": 5, "third": null, "third_percent": 0, "fourth": null, "fourth_percent": 0, "nitrogen": 0}, "nominal_atomic_percent": {"O": 66.67, "Si": 31.67, "Ti": 1.67}, "method": "The learned potential PET-MAD-S 1.6 cooled 6 melts of about 99 atoms (starting temperature 4300 to 4500 K) at 95 to 99 K/ps, with its pressure corrected to DFT's, to 45% of their starting temperature, and then to 300 K in a few ps. r²SCAN+rVV10 then relaxed each glass's atoms and volume at 0 K. Springs kept the hot anions from pairing. So fast a quench leaves more disorder than a real glass has, and the composition may really crystallise or unmix. VASP then calculated the cells in r²SCAN+rVV10 at one k-point, without spin. A cell counts as relaxed if no force is over 0.15 eV/Å. A learned potential proposes how the ions follow a strain or a field, and directions in which it slides are pinned. That can leave one cell's modulus a fifth too high. The moduli are Voigt's averages, an upper bound. Neighbours are counted within 1.32 times the cation's usual distance to its three nearest anions, and their means are over the cations. The mean bond length averages each kind of bond's median. The formation energy is from the elements' crystals and molecules, whose runs had their own cutoff and k-meshes, with no correction. The electrons' responses are plain r²SCAN's. The spectrum is of independent electrons on a finer mesh, with the empty bands raised by HSE06's shift. Tauc's line is fitted where α is 30,000 to 100,000 per cm, and no gap is given where it ends well below the cells' lowest transitions. The index is at 633 nm, from ε∞ in a finite field, with that spectrum's dispersion.", "check_against_measurements": {"summary": "Against measurements on dense films and bulk glasses of oxides and oxynitrides, this method's mean error, and its root-mean-square error in a change, were: density 1% low and 5% (45 cases); Young's modulus 18% low and 21% (29 cases); index 1% high and 3% (34 cases); dielectric constant κ 3% low and 37% (76 cases); Tauc gap 13% low and 23% (31 cases, and 1 with no value). Over amorphous materials of all sorts, they were 1% high and 2% for 50 bond lengths, and 1% high and 13% for 53 coordination numbers. No formation energy or thermal conductivity was compared.", "properties": {"density": {"bar": "met", "least_change_taken_as_resolved": "12%"}, "Young's modulus": {"bar": "missed, with an error in a change of 21% (23% among films), against a bar of 11% and 64% for predicting no change", "least_change_taken_as_resolved": "26%"}, "refractive index": {"bar": "missed, with an error in a change of 4.1% among films, against a bar of 3.5% and 19% for predicting no change", "least_change_taken_as_resolved": "7%"}, "dielectric constant κ": {"bar": "missed, with an error in a change of 37% (45% among films), against a bar of 15% and 90% for predicting no change", "least_change_taken_as_resolved": "57%"}, "Tauc gap": {"bar": "missed, with an error in a change of 23%, against a bar of 9% and 39% for predicting no change", "least_change_taken_as_resolved": "26%"}, "mean bond length": {"bar": "missed, with an error in a change of 2.7% among films, against a bar of 2% and 22% for predicting no change", "least_change_taken_as_resolved": "4%"}, "mean coordination number": {"bar": "missed, with an error in a change of 13% (15% among films), against a bar of 10% and 69% for predicting no change", "least_change_taken_as_resolved": "17%"}}}, "density_g_per_cm3": {"mean": 2.24, "standard_error": 0.033, "cells": 6}, "youngs_modulus_gpa": {"mean": 67.032, "standard_error": 1.86, "cells": 6}, "refractive_index": {"mean": 1.487, "standard_error": 0.01, "cells": 4}, "static_dielectric_constant": {"mean": 3.983, "standard_error": 0.076, "cells": 4}, "mean_coordination": {"mean": 4.025, "standard_error": 0.009, "cells": 6}, "mean_bond_length_angstrom": {"mean": 1.632, "standard_error": 0.002, "cells": 6}, "formation_energy_ev_per_atom": {"mean": -2.986, "standard_error": 0.003, "cells": 6}, "reuss_lower_bound_on_youngs_modulus_gpa": 58.786, "neighbours": {"O": {"Si": {"number": 1.902, "median_distance_angstrom": 1.62}, "Ti": {"number": 0.111, "median_distance_angstrom": 1.833}}, "Si": {"O": {"number": 4.005, "median_distance_angstrom": 1.62}}, "Ti": {"O": {"number": 4.4, "median_distance_angstrom": 1.833}}}, "notes_on_the_results": {"remarks": ["HSE06's highest filled and lowest empty levels at Γ, which may be a defect's, lie 5.53, 5.99, 6.07, 5.29 eV apart in the cells. It puts the six levels on each side of the gap 1.36 eV further apart, on average, than r²SCAN does.", "No Tauc gap is given, since the fitted line ends below the cells' lowest transitions.", "The cells' own indices are 1.473, 1.485, 1.474, 1.517, and those cells' mean density is 2.251 g/cm³."]}, "run_times": ["melt and quench on the learned potential PET-MAD-S 1.6 (with VASP's single points, to correct its pressure), 6 runs (99 atoms): 4,328 to 8,093 s each on 4 vCPUs (AMD EPYC).", "r²SCAN+rVV10 relaxation in VASP, 6 runs (99 atoms): 255 to 538 s each on 16 vCPUs (AMD EPYC, Intel Xeon).", "r²SCAN response to a field in VASP, 4 runs (99 atoms): 989 to 1,604 s each on 16 vCPUs (AMD EPYC).", "r²SCAN+rVV10 force constants in VASP, 4 runs (99 atoms): 414 to 915 s each on 16 vCPUs (AMD EPYC, Intel Xeon).", "r²SCAN+rVV10 elastic constants in VASP, 6 runs (99 atoms): 635 to 1,643 s each on 16 vCPUs (AMD EPYC, Intel Xeon).", "HSE06 levels in VASP, 4 runs (99 atoms): 116 to 182 s each on 16 vCPUs (AMD EPYC, Intel Xeon).", "r²SCAN optical spectrum in VASP, 4 runs (99 atoms): 381 to 632 s each on 16 vCPUs (AMD EPYC, Intel Xeon).", "r²SCAN response to a field in VASP (again, by damped steps, as the Born charges had missed their sum rule), 3 runs (99 atoms): 912 to 2,859 s each on 16 vCPUs (AMD EPYC, Intel Xeon)."]}